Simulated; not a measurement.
{"property": "charge levels of a point defect", "host": "β-Ga₂O₃", "formula": "Ga2O3", "space_group": "C2/m", "defect": "Ti on a site of Ga", "symbol": "Ti_Ga", "method": "The defects' values and the gaps are calculated by DFT, and not measured. The main ones are the hybrid HSE06's, with PBE0's and r²SCAN's beside them where those were obtained. The program is the DFT code, a plane-wave PAW code, at 420 eV, with one mean-value k-point in each supercell. In every functional the cell is held at r²SCAN's lattice, and the host's sites and the distances between them are r²SCAN's. At each charge r²SCAN relaxed many starts in the small cell (sites, bonds made or broken, spins and random moves), and the best of those in the main cell. HSE06 then relaxed the best few at the charges that might be stable, with further starts where a carrier might settle on one atom. PBE0, whose gap is wider, relaxed HSE06's lowest states again. Charged cells have Kumagai and Oba's correction (Phys. Rev. B 89, 195205), by our own code, with the static permittivity. Band edges are the perfect crystal's in the same functional, a hybrid's from a coarse mesh plus r²SCAN's change to a fine one, and they aren't shifted to the measured gap. As a check of the size, r²SCAN's lowest structures were relaxed again in the large cell. There is no spin–orbit coupling, dispersion term or vibrational energy. Each run's spin is collinear and fixed. Open shells with no net spin were tried only on dangling bonds in a covalent crystal, or where some moments had turned over by themselves. Holes on separate anions were mostly tried only with parallel spins, so their net spin is undecided.", "known_error": "Against 60 measured levels of pairs, most of them in Si and none a deep one in an oxide, this method's HSE06 missed by 0.09 eV on average and by at most 0.42, so close levels or spins may be in the wrong order, and 14 of the 60 came out metastable or at or beyond a band's edge. Against 18 measured binding energies HSE06 missed by 0.21 eV on average and by at most 0.74, nearly always binding too strongly. Other functionals' values weren't checked against measurements. Levels in wide-gap oxides and nitrides are probably less sure, since they move with the share of exact exchange. The large cell moved about 95% of r²SCAN's levels and bindings by 0.09 eV or less, though it tends to move a layered host's further. Searching 61 defects again, with three times the random moves, found a lower state in HSE06 for 5 of them, by 0.2 to 0.5 eV, and at 7 of 183 stable charges.", "definitions": "Each charge has the lowest sites, shape and spin that were found for it, so a level may join states on unlike sites. Levels are thermodynamic. Stable charges, structures and unlabelled values are HSE06's. A level at or just beyond an edge is of a localised state, and may lie inside the real gap, above all where HSE06's is too narrow. Another functional's values are for the same charges, from its own valence band, and may lie outside its own gap. They're left out where no such state was obtained in it, or its lowest isn't counted. A state isn't counted if a carrier has over 30% of its weight spread on the far half of the atoms, so shallow, hydrogen-like levels are missing, and such a donor or acceptor shows as charged across the gap. Nor is one in which the host breaks down at an extreme charge, by joining its anions with more holes than the parts bring or by further atoms leaving their sites, though most that have a milder charge's shape do count, as do most pairs with v_O at +2. Such states weren't searched in full. A state's energy is its cell's less the perfect cell's, with its electrons exchanged at the valence band's top and no reservoir for its atoms. Its nearest atoms are in Å from its middle. An atom's moment is the spin in its share of the cell, which can be a neighbour's dangling bond's. A small v is a vacancy.", "band_gap_eV": {"HSE06": 4.18, "PBE0": 4.9, "r2SCAN": 3.03}, "stable_charges_in_HSE06": [1, 0], "charge_transition_levels": [{"transition": "(+1/0)", "above_valence_band_eV": {"HSE06": 3.52, "PBE0": 3.9, "r2SCAN": 2.99, "r2SCAN_in_the_large_cell": 2.99}, "below_conduction_band_in_HSE06_eV": 0.66}], "states": [{"method": "HSE06", "charge": 1, "stable_for_fermi_levels_eV": [0.0, 3.52], "net_spin_μB": 0, "structure": "One Ti lies on a 6-fold site of Ga, with 6 O at 1.87 to 2.10 Å.", "energy_eV": {"HSE06": 1278.139}, "of_which_Kumagai_Oba_correction_eV": 0.181, "nearest_atoms": ["Ti 0.00 0.00 0.00", "O -0.30 -1.47 1.11", "O -0.30 1.47 1.11", "O 1.90 0.00 0.26", "O -1.88 0.00 -0.70", "O 0.17 1.49 -1.46", "O 0.17 -1.49 -1.46"], "next_state_found": {"method": "HSE06", "higher_by_eV": {"HSE06": 0.28}, "net_spin_μB": 0, "structure": "One Ti lies on a 4-fold site of Ga, with 4 O at 1.80 to 1.84 Å."}}, {"method": "HSE06", "charge": 0, "stable_for_fermi_levels_eV": [3.52, 4.18], "net_spin_μB": 1, "structure": "One Ti lies on a 6-fold site of Ga, with 6 O at 1.96 to 2.14 Å. Its largest moments, in μB, are 0.89 on Ti.", "energy_eV": {"HSE06": 1281.663}, "of_which_Kumagai_Oba_correction_eV": 0, "nearest_atoms": ["Ti 0.00 0.00 0.00", "O -1.93 0.00 -0.33", "O 0.36 -1.58 -1.18", "O 0.36 1.58 -1.18", "O 1.93 0.00 0.69", "O -0.14 1.59 1.42", "O -0.14 -1.59 1.43"]}], "search": {"charges_tried": [-1, 0, 1, 2, 3], "r2SCAN_relaxations_in_the_small_cell": 262, "r2SCAN_relaxations_in_the_main_cell": 7, "HSE06_relaxations": 7}, "host_crystal": {"lattice": "relaxed in r²SCAN", "primitive_cell_Å": ["0.0000 3.0389 0.0000", "-1.3883 0.0000 5.6397", "6.1273 -1.5195 0.0024"], "atoms_Å": ["Ga 0.7000 0.0000 1.6630", "Ga 4.0390 1.5195 3.9792", "Ga 3.9246 0.0000 1.0480", "Ga 0.8144 1.5195 4.5941", "O 1.1667 0.0000 3.4363", "O 3.5723 1.5195 2.2059", "O 2.0360 0.0000 0.3591", "O 2.7030 1.5195 5.2830", "O 5.0319 0.0000 4.2674", "O -0.2929 1.5195 1.3748"], "static_permittivity_in_r2SCAN_xx_yy_zz": [10.2, 10.4, 12.2], "supercells": {"small": {"atoms": 80, "nearest_image_Å": 9.5}, "main": {"atoms": 170, "nearest_image_Å": 12.6, "matrix": [[-2, -2, -1], [-4, 1, 0], [1, -1, -2]], "k_point": [0.23, -0.188, -0.083]}, "large": {"atoms": 340, "nearest_image_Å": 16.3}}}, "notes_on_the_results": {"notes_with_values_in_HSE06_unless_they_name_another_method": ["In HSE06 the host traps a hole by itself, 0.24 eV from the band's edge, so a further one that a defect holds no more than 0.05 eV deeper isn't counted."]}, "run_times": ["search of many r²SCAN relaxations, four at a time, in the small cell, 5 runs (80 atoms): 653 to 1,518 s each on 16 vCPUs (AMD EPYC).", "r²SCAN relaxation, in the main cell, 8 runs: 52 to 155 s each on 8 vCPUs (AMD EPYC).", "HSE06 band edges, in the primitive cell (10 atoms): 16 s on 32 vCPUs (AMD EPYC).", "r²SCAN band edges, in the primitive cell, 2 runs (10 atoms): 4 to 44 s each on 32 vCPUs (AMD EPYC).", "HSE06 relaxation, in the main cell, 8 runs: 6 to 19 s each on one H100.", "r²SCAN relaxation, in the large cell: 58 s on 32 vCPUs (AMD EPYC).", "r²SCAN relaxation, in the large cell, 2 runs: 6 to 10 s each on one H100.", "PBE0 relaxation, in the main cell, 4 runs: 6 to 18 s each on one H100.", "PBE0 band edges, in the primitive cell (10 atoms): 13 s on 32 vCPUs (AMD EPYC)."]}